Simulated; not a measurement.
{"formula": "Ag2In2SeS3", "space_group": "C2", "property": "point defect", "of": {"defect": "F on Se's site"}, "method": {"name": "r²SCAN+rVV10 supercell at one k-point, searched from several starting structures in PBEsol, corrected for its size, and set against HSE06's band edges", "program": "VASP 6.6.1, with our DFT code for the band edges and the permittivity, and pydefect 0.10.1 for the correction", "known_error": "Twenty donors' levels were 0.15 eV from measured ones on average, but the seven deeper than 0.1 eV were 0.4 off and the worst 1.4; formation energies were 0.5 eV off for Schottky and Frenkel pairs, nearly all in halides, and a like calculation of neutral oxygen vacancies was 0.8 eV off."}, "notes": ["Charges from +1 to −1 were calculated, in a supercell of 48 atoms whose images lie 10.9 Å apart. There, at one mean-value k-point, away from Γ, VASP relaxed eleven defect structures with PBEsol, and then, with r²SCAN+rVV10, the best at each charge that the defect held. A relaxation stops, often at its first step in the second functional, once it is predicted to gain under 4 meV more in the first or 8 meV in the second, and that gain is counted. One that runs out of steps may have up to 50 meV left. The size correction (after Kumagai and Oba) uses a static permittivity of 9.8 to 10.5 by axis.", "F₂ is taken as no richer than at 1000 K and 1 bar, and all else is at 0 K.", "The remaining notes are on the crystal's structure and ground state.", "r²SCAN+rVV10 puts Cu's and Ag's filled d levels too high, so such a compound's gap is typically 0.6 to 1.1 eV too narrow, and can close."], "caution": "Some of these results are doubtful; see the notes after them.", "values": {"host_band_gap_eV": 1.34, "stable_charges": [1, 0, -1], "transition_levels": [{"charges": "+1/0", "above_valence_band_eV": 1.33, "below_conduction_band_eV": 0.02, "kind": "shallow donor"}, {"charges": "0/-1", "above_valence_band_eV": 1.33, "below_conduction_band_eV": 0.02}], "formation_energy_with_fermi_level_at_valence_band_top_eV": {"+1": 0.41, "0": 1.73, "-1": 3.06}, "formation_energy_with_fermi_level_in_mid_gap_eV": 1.08, "growth_for_these_energies": {"favours_the_defect": "most", "chemical_potentials_from_elements_at_0_K_eV": {"F": -3.36, "Se": -0.37}, "in_equilibrium_with": ["the phases into which the crystal would decompose, in its place", "elemental Ag", "solid Ag₂Se from the Materials Project", "solid AgInSe₂ from the Materials Project", "solid InF₃ from the Materials Project"]}}, "structure": {"cell": {"a": 12.827, "b": 5.879, "c": 5.974, "beta": 117.4}, "sites": [["Ag", "4c", 0.1346, 0, 0.8647], ["In", "4c", 0.1251, 0.4866, 0.377], ["Se", "2a", 0, 0.7459, 0], ["S", "2b", 0, 0.2502, 0.5], ["S", "4c", 0.2479, 0.2338, 0.2631]], "relaxed_in": "r²SCAN+rVV10", "starting_structure": "a calculated one from the Open Quantum Materials Database"}, "ground_state": {"method": "r²SCAN+rVV10", "program": "our DFT code", "energy_above_hull_meV_per_atom": 7, "magnetic_order": "none"}, "notes_on_the_results": {"notes": ["Aligned by the mean electrostatic potential, HSE06's valence-band top lies 0.43 eV below r²SCAN+rVV10's, and its conduction-band bottom 0.23 eV above r²SCAN+rVV10's, whose gap is 0.69 eV with the supercell's settings. Unless it is said below, a deep level stays put while those edges move, so its depth changes by that edge's shift.", "The level (+1/0) is shallow: no deeper state of its electron was found by a search that began in PBEsol, and a hydrogen-like model with a calculated band mass of 0.13 free-electron masses binds it by roughly 0.018 eV.", "At a charge of +1, it has 2 In at 2.15 Å, where Se had 2 In at 2.58 Å and 2 Ag at 2.67 Å (of which 2 Ag are now 3.51 to 3.54 Å away), and lies 0.9 Å off the site. At a charge of −1, it has 1 In at 2.15 Å and 2 Ag at 2.51 Å, where Se had 2 In at 2.58 Å and 2 Ag at 2.67 Å (of which 1 In is now 3.13 Å away), and lies 1.0 Å off the site.", "These energies put the crystal 7 meV per atom above its competing phases of other formulas, which is within the functional's error, so it is taken as level with them, which narrows the chemical potentials' range or fixes them.", "The level (0/−1) lies so near the conduction-band bottom that the charge −1 may not be stable. Only the nearest neighbours are listed, so longer bonds may be left out."]}, "run_times": {"this_property": ["Our DFT code, r²SCAN single point, 2 runs (8 atoms): 11 s (48 k-points) and 28 s (200 k-points) on 4 vCPUs (AMD EPYC).", "Our DFT code, r²SCAN single point with band energies (8 atoms, 128 k-points, bands at 194 k-points): 14 s on 16 vCPUs (AMD EPYC).", "Our DFT code, r²SCAN single point with band energies, 2 runs (8 atoms): 16 s (128 k-points, bands at 5 k-points) and 19 s (5×5×5 k-mesh, bands at 4 k-points) on 4 vCPUs (AMD EPYC).", "Our DFT code, HSE06 single point with band energies (8 atoms, 75 k-points, bands at 1 k-point): 1.7 min on 16 vCPUs (AMD EPYC).", "Our DFT code, r²SCAN DFPT Γ-point phonons, permittivity and Born charges with their ground state (8 atoms, 200 k-points, further k-points of its own for the field's response): 1.9 min on 16 vCPUs (AMD EPYC).", "pydefect, finite-size charge corrections, 12 runs: 2 to 3 s each on 4 vCPUs (AMD EPYC), summing to 32 s.", "Its runs, timed or not, include those on the perfect crystal, and any on an element, but not those behind its hull of competing phases."]}}